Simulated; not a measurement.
{"formula": "Sr2Si5N8", "space_group": "Pmn2_1", "property": "the band gap in LAK, TASK, mTASK or HLE17, semilocal stand-ins for a hybrid", "method": {"name": "a meta-GGA made for gaps, starting from the crystal as relaxed in r²SCAN", "program": "VASP 6.6.1", "settings": {"functional": "HLE17"}, "run_in": "HLE17", "in_general": "Each meta-GGA is self-consistent on the ground state's structure and magnetic order, without spin–orbit coupling. Against measured gaps, our mean signed errors for s–p semiconductors and for insulators over 4.5 eV were: TASK +0.1 and −0.5 eV, mTASK +0.4 and +0.5, LAK −0.2 and −2.4, HLE17 −0.3 and −1.7, and r²SCAN −0.6 and −2.5. All were low for oxides with empty d shells, and TASK averaged −0.7 in oxides and fluorides. VASP gives the levels, and our own scripts find the band edges. Any check in GPAW calls Libxc through a wrapper of our own for LAK and HLE17, and makes some of its PAW files afresh.", "caveats": ["HLE17's authors scaled its exchange and correlation empirically, partly to match semiconductors' measured band gaps, and this crystal may have been among those used."]}, "values": {"band_gap_in_HLE17_in_eV": 4.1, "excess_of_the_least_direct_gap_over_the_band_gap_in_HLE17_in_eV": 0.07}, "structure": {"cell": {"a": 5.707, "b": 6.834, "c": 9.331}, "sites": [["Sr", "2a", 0, 0.117, 0], ["Sr", "2a", 0, 0.1285, 0.3682], ["Si", "2a", 0, 0.5801, 0.9071], ["Si", "2a", 0, 0.5982, 0.4663], ["Si", "2a", 0, 0.9453, 0.6907], ["Si", "4b", 0.2482, 0.6672, 0.1854], ["N", "2a", 0, 0.414, 0.5951], ["N", "2a", 0, 0.5746, 0.0965], ["N", "2a", 0, 0.8093, 0.8462], ["N", "2a", 0, 0.8255, 0.5299], ["N", "4b", 0.2473, 0.0872, 0.6964], ["N", "4b", 0.2494, 0.5559, 0.3573]], "relaxed_in": "r²SCAN", "starting_structure": "a calculated one from the Materials Project"}, "notes_on_the_results": {"notes": ["Band gap in HLE17, by VASP, on the structure that r²SCAN gave: 4.10 eV, indirect, from a point near k = (0, 0.2, 0) to the zone-boundary point k = (0, 0.5, 0). At their nearest, the two edges' k-points lie 0.28 Å⁻¹ apart. The least direct gap is 4.17 eV, at a point near k = (0, 0.27, 0). Here k is in the reciprocal axes of the conventional cell.", "Band gap in r²SCAN itself, by our DFT code in the ground state: 3.73 eV, indirect, from a point near k = (0, 0.2, 0) to the zone-boundary point k = (0, 0.5, 0)."]}, "run_times": {"this_calculation": ["VASP, HLE17 ground state and band-edge search (30 atoms, 36 k-points): 9.8 min on 16 vCPUs (AMD EPYC)."]}}